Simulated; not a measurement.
{"formula": "Ti5Mn4Al", "space_group": "P4/mmm", "property": "magnetic ordering temperature, exchange couplings and magnons", "method": {"name": "r²SCAN linear response, with a classical Monte Carlo", "program": "The DFT code and UppASD 6.0.2"}, "notes": ["The spins are turned slightly, with all the electrons free to relax, and the energy is mapped on E = −Σ J e·e over pairs of unit vectors, so a positive J favours parallel spins.", "The Curie–Weiss temperature is much rougher than an ordering temperature, and can have the wrong sign where couplings compete.", "A coupling's neighbours are the number of such pairs that an atom of its first site has, on average.", "An element's sites are numbered as they come in the structure.", "The remaining notes are on the crystal's structure and ground state.", "r²SCAN can give a metal moments that are too large, or that the real one lacks, and can choose the wrong order."], "caution": "Some of these results are doubtful; see the notes after them.", "structure": {"cell": {"a": 3.037, "c": 15.271}, "sites": [["Ti", "1a", 0, 0, 0], ["Ti", "2g", 0, 0, 0.2019], ["Ti", "2g", 0, 0, 0.386], ["Mn", "2h", 0.5, 0.5, 0.098], ["Mn", "2h", 0.5, 0.5, 0.2991], ["Al", "1d", 0.5, 0.5, 0.5]], "relaxed_in": "r²SCAN", "starting_structure": "a calculated one from the Alexandria database"}, "values": {"curie_temperature_K": 611, "mean_field_temperature_K": 1030, "curie_weiss_temperature_K": 1020, "model_keeps_the_order": true, "magnon_bandwidth_meV": 395, "mean_spins_by_hirshfeld_partitioning_μB": {"Mn1": 2.17, "Mn2": 0.42}, "chief_couplings": [{"pair": "Mn1–Mn1", "distance_Å": 2.99, "neighbours": 1, "J_meV": 37.5}, {"pair": "Mn1–Mn1", "distance_Å": 3.04, "neighbours": 4, "J_meV": 37.5}, {"pair": "Mn1–Mn1", "distance_Å": 4.27, "neighbours": 4, "J_meV": 8.6}, {"pair": "Mn1–Mn1", "distance_Å": 5.24, "neighbours": 4, "J_meV": 8.4}, {"pair": "Mn1–Mn1", "distance_Å": 6.07, "neighbours": 4, "J_meV": 5.0}, {"pair": "Mn2–Mn2", "distance_Å": 3.04, "neighbours": 4, "J_meV": 3.3}, {"pair": "Mn1–Mn2", "distance_Å": 3.07, "neighbours": 1, "J_meV": 5.2}, {"pair": "Mn1–Mn2", "distance_Å": 4.32, "neighbours": 4, "J_meV": 2.8}, {"pair": "Mn1–Mn2", "distance_Å": 10.16, "neighbours": 4, "J_meV": 0.25}]}, "ground_state": {"method": "r²SCAN", "program": "dft", "energy_above_hull_meV_per_atom": 22, "magnetic_order": "ferrimagnetic", "kind_of_order_is_decided_in_this_method": false}, "notes_on_the_results": {"notes": ["In this calculation it is a metal. The moments on Ti1 (1.05 μB), Ti2 (0.69 μB) and Ti3 (0.22 μB) count as induced, and not as spins. Induced moments are by Hirshfeld's partitioning. The spins of Mn1 and Mn2 are given the atoms' own moments, by Hirshfeld's partitioning, since the DFT code's figure for the moment that turns with each is much smaller, or of the other sign. The magnons depend on that choice, and are rough.", "All of one atom's couplings add up to: Mn1 +287, Mn2 +43.2 meV. The model fades them out between 12 and 24 Å, and each sum is of the faded ones, though the chief couplings are given whole.", "In the model this order is stable against every small turn, so no spiral, canting or other order lies lower.", "The magnons are from linear spin-wave theory without anisotropy, and the stiffness D of ħω = Dq² is 868 meV Å², the geometric mean of three principal values that run from 750 to 930. That is an exchange stiffness A of 5.6 pJ/m. The stiffness is for the crystal's own net moment, which is 0.44 times the sum of the model's spins. With the two so far apart, neither stiffness is given as a value. The higher magnons would be broadened by the electrons' spin flips.", "The response is on a k-mesh of 648 points, with a smearing of 0.1 eV.", "A metal's distant couplings converge slowly. In our test on 142 metals of up to 16 atoms, by the force theorem, a k-mesh 1.5 times as fine, with the couplings faded out by 36 Å, changed the mean-field temperature by a median 1%. It changed those stiffnesses and magnon speeds that we would give as values by a median 3%, and one in ten by over 14%, and it reversed the order's stability against small turns in 9 of the metals.", "The remaining notes are on the crystal's structure and ground state.", "The magnetic order is undecided, since the lowest states are too close to rank with confidence."]}, "run_times": {"this_property": ["r²SCAN single point (10 atoms, 98 k-points, spin-polarised, light settings): 8 s on 4 vCPUs (Intel Xeon).", "r²SCAN single point with exchange couplings (10 atoms, 648 k-points, spin-polarised): 6.5 min on 8 vCPUs (Intel Xeon).", "UppASD, classical Heisenberg Monte Carlo temperature scan with the model's ground state and spin waves (4 spins and 3,346 couplings per cell, supercells of some thousands of spins): 7.1 min on 4 vCPUs (AMD EPYC).", "Together these used 81 vCPU-minutes."]}}